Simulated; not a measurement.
{"formula": "SrZnNi(PO4)2", "space_group": "P-1", "property": "band gap and magnetic moments under pressure", "method": {"name": "r²SCAN+U (U = 2.4 eV on Ni), from cells of slightly less and more volume with the shape and atoms relaxed, at 0 K", "program": "dft", "known_error": "In our tests of r²SCAN on nine mostly stiff crystals without moments, the gap's dE/d ln V was on average 1.0 eV from the measured one and its dE/dP 7 meV per GPa, though a soft crystal's error per GPa can be many times that, and those tests say nothing of a magnet's slopes."}, "notes": ["The remaining notes are on the crystal's structure and ground state.", "In our tests on oxides of divalent Mn or Ni, the gap in r²SCAN with a U was mostly too narrow, by up to 1.8 eV.", "r²SCAN+U can choose the wrong magnetic order, or give one to a crystal that really has none."], "caution": "Some of these results are doubtful; see the notes after them.", "values": {"gap_slope_with_pressure_meV_per_GPa": null, "gap_slope_with_log_volume_eV": null, "least_direct_gap_slope_with_log_volume_eV": null, "log_moment_slope_with_log_volume": 0.0, "hydrostatic_bulk_modulus_GPa": 87.9}, "structure": {"cell": {"a": 5.419, "b": 6.842, "c": 9.264, "alpha": 110.65, "beta": 101.73, "gamma": 97.95}, "sites": [["Sr", "2i", 0.2551, 0.2016, 0.4491], ["Zn", "2i", 0.4866, 0.3859, 0.144], ["Ni", "2i", 0.1381, 0.8534, 0.0607], ["P", "2i", 0.1003, 0.5758, 0.2636], ["P", "2i", 0.343, 0.0223, 0.8017], ["O", "2i", 0.122, 0.4096, 0.1017], ["O", "2i", 0.1211, 0.9523, 0.8686], ["O", "2i", 0.1591, 0.8005, 0.263], ["O", "2i", 0.1721, 0.4734, 0.7126], ["O", "2i", 0.2394, 0.9993, 0.6312], ["O", "2i", 0.3043, 0.5525, 0.3937], ["O", "2i", 0.451, 0.1171, 0.1936], ["O", "2i", 0.5015, 0.2526, 0.92]], "relaxed_in": "r²SCAN+U (U = 2.4 eV on Ni)", "starting_structure": "a calculated one from the Open Quantum Materials Database"}, "ground_state": {"method": "r²SCAN+U", "program": "dft", "energy_above_hull_meV_per_atom": 3, "band_gap_eV": 4.18, "magnetic_order": "antiferromagnetic"}, "notes_on_the_results": {"notes": ["With 2% less and more volume (steps of 0.02 in ln V), and the shape and atoms relaxed, in the same magnetic order, the pressure changes by +1.85 and −1.67 GPa, which is a bulk modulus of 87.9 GPa. Each 1% of volume changes a by 0.18%, b by 0.53% and c by 0.34%, and the angles too.", "The r²SCAN+U gap changes by −19 meV when squeezed and by +6 meV when stretched. Those make no single slope. The squeezed side alone gives a dE/d ln V of 0.93 eV and the stretched side 0.30, and neither counts as a result.", "The least direct gap changes by −19 meV when squeezed and by +6 meV when stretched. Those make no single slope. The squeezed side alone gives a dE/d ln V of 0.93 eV and the stretched side 0.30, and neither counts as a result.", "The integral of the spin density's size, which is 0.16 μB per atom, changes by 0.00% when squeezed and by 0.00% when stretched, so d ln m/d ln V is 0.00."]}, "run_times": {"this_property": ["r²SCAN+U relaxation in a fixed cell, 9 runs (52 atoms, 72 k-points, spin-polarised): from 2.4 min (3 steps) to 4.8 min (6 steps) on 16 vCPUs, summing to 35 min.", "r²SCAN+U single point with band energies, 3 runs (52 atoms, 72 k-points, spin-polarised): from 98 s to 2.2 min (both of those: bands at 50 k-points) on 16 vCPUs (AMD EPYC), summing to 5.6 min.", "Together these used 11 vCPU-hours."]}}